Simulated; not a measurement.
{"formula": "YRu4P12", "space_group": "Im-3", "property": "Mössbauer parameters", "of": {"nucleus": "99Ru"}, "method": {"name": "r²SCAN", "program": "dft", "known_error": "In our tests its isomer shifts missed 11 measured ones by 0.06 mm/s on average, of a range of 1.9."}, "notes": ["The parameters are for atoms at rest. Velocities are for the γ ray of 89.4 keV. The coupling is eQVzz, for the excited level's tabulated quadrupole moment Q of +231 mb (Stone, IAEA, INDC(NDS)-0833, 2021).", "The isomer shift is against Ru metal, from the density at the nucleus by a straight line that is fitted to the measured shifts of 11 sites. Four of those are complex ions, which we calculated in salts of our own choice. We haven't compared this nucleus's calculated couplings with measured ones."], "structure": {"cell": {"a": 8.052}, "sites": [["Y", "2a", 0, 0, 0], ["Ru", "8c", 0.25, 0.25, 0.25], ["P", "24g", 0, 0.1427, 0.357]], "relaxed_in": "r²SCAN", "starting_structure": "a calculated one from the Materials Cloud three-dimensional crystals database, as copied in the data set Massive Atomic Diversity"}, "values": {"sites": {"Ru": {"isomer_shift_mm_per_s": -0.19, "quadrupole_coupling_mm_per_s": 0.68, "Vzz_1e21_V_per_m2": 8.81, "asymmetry": 0, "Vzz_axis": "along ⟨111⟩"}}}, "ground_state": {"method": "r²SCAN", "program": "dft", "energy_above_hull_meV_per_atom": 50, "magnetic_order": "none"}, "notes_on_the_results": {"notes": ["By Löwdin's projections, Ru's d orbitals hold 7.48 electrons, and dxy + dx²−y² − (dxz + dyz)/2 − dz² is −0.02, with z along the axis of Vzz. These counts move charge from anions to cations, so they compare only between sites with like neighbours, and to about 0.03 electron. A positive imbalance makes Vzz more positive, but uneven p orbitals, which aren't counted, often outweigh it."]}, "run_times": {"this_property": ["r²SCAN single point with electric field gradients (17 atoms, 9×9×9 k-mesh): 8 s on 16 vCPUs (Intel Xeon).", "r²SCAN single point with electric field gradients (17 atoms, 7×7×7 k-mesh): 14 s on 4 vCPUs (AMD EPYC).", "r²SCAN single point (17 atoms, 7×7×7 k-mesh): 10 s on 4 vCPUs (AMD EPYC).", "Together these used 3.7 vCPU-minutes."]}}